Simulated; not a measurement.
{"formula": "ScTiRu2", "space_group": "P4/mmm", "property": "orbital make-up of the electronic states", "method": {"name": "r²SCAN, with Löwdin's projections of the states", "program": "our DFT code", "known_error": "In our tests on 61 crystals, our DFT code and VASP agreed within 0.05 eV on a centre and 1 point on a share nine times in ten, but another choice of orbitals often changes a share by 10 to 60% of itself, and typically moves a centre by 0.1 eV, or by 0.3 for an early metal's d and 0.7 for a metal's p."}, "notes": ["Our DFT code projects the states on free atoms' orbitals, made orthogonal by Löwdin's method, and our own script averages over energy, so counts and shares are approximate.", "A shell's centre is the mean energy of the middle 80% of its filled states, over all its element's atoms, and its marks are the means around their 10% and 90% points. Its count includes its share of the bonds, so a formally empty shell has one too.", "Energies are from the Fermi level, and states are counted down to −12 eV, or −17 for Sc 3d and Ti 3d. A shell may have gaps between its marks, so its centre is a mean and needn't be a level. Weight in a distant band can pull a mark far out, and the centre too.", "Densities of states are of both spins, and are converged to about 5%, except beside narrow peaks and in dips. Those at the Fermi level are averaged over about 0.1 eV, so beside a steep edge they take in its tail.", "The rest of the states lies in shells that aren't named, such as most elements' outer s, or in no orbital, as between the atoms. Most metals' empty p shells aren't projected on, so their neighbours' counts and shares take in part of that weight.", "The d shell of Sc is wide enough to take in part of the neighbours' states, so its weight in the filled states and at the Fermi level can be too high."], "values": {"filled_shells": {"Sc 3d": {"electrons_per_atom": 1.9, "centre_eV": -2.05, "lower_mark_eV": -3.6, "upper_mark_eV": -0.5}, "Ti 3d": {"electrons_per_atom": 2.7, "centre_eV": -1.97, "lower_mark_eV": -3.6, "upper_mark_eV": -0.4}, "Ru 4d": {"electrons_per_atom": 7.5, "centre_eV": -2.07, "lower_mark_eV": -3.5, "upper_mark_eV": -0.7}}, "states_at_the_fermi_level_per_eV_per_atom": 0.44, "mean_states_per_eV_per_atom_in_ranges_from_the_fermi_level": {"−1.5 to 0 eV": 1.26, "−0.3 to 0 eV": 0.65, "0 to 0.3 eV": 0.34, "0 to 1.5 eV": 0.3}, "shares_at_the_fermi_level_percent": {"Ru 4d": 30, "Ti 3d": 26, "Sc 3d": 15, "the rest": 29}, "states_at_the_fermi_level_per_eV_per_atom_of_its_element": {"Sc 3d": 0.27, "Ti 3d": 0.45, "Ru 4d": 0.26}}, "structure": {"cell": {"a": 4.423, "c": 3.118}, "sites": [["Sc", "1a", 0, 0, 0], ["Ti", "1c", 0.5, 0.5, 0], ["Ru", "2e", 0, 0.5, 0.5]], "relaxed_in": "r²SCAN", "starting_structure": "a calculated one from the Alexandria database"}, "ground_state": {"method": "r²SCAN", "program": "our DFT code", "energy_above_hull_meV_per_atom": 28, "magnetic_order": "none"}, "notes_on_the_results": {"notes": ["Within 1.5 eV of the Fermi level the density of states, per eV and atom and averaged over about 0.1 eV, is highest (1.90) at −1.15 eV. Within 1.5 eV of the Fermi level it is lowest (0.20) at +0.80 eV.", "The remaining notes are on the crystal's structure and ground state.", "The crystal lies 28 meV per atom above another structure of this formula, one from OQMD in space group P4/mmm too but with its atoms arranged differently."]}, "run_times": {"this_property": ["Our DFT code, r²SCAN single point with density of states (4 atoms, 704 k-points, 4,725-point k-mesh for the density of states): 42 s on 4 vCPUs (Intel Xeon)."]}}